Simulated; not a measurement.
{"formula": "Am2TiO4", "space_group": "I4/mmm", "property": "orbital make-up of the electronic states", "method": {"name": "r²SCAN+U (U = 1.4 eV on Ti), with Löwdin's projections of the states", "program": "our DFT code", "known_error": "In our tests on eleven compounds of Cr to Ni, VASP's U, which acts on other orbitals than our DFT code's, gave the d states 1 to 9 points more of the valence edge, in one made the lowest empty state another band's, and moved the d states' centre up by up to 0.4 eV and the anion's p down by up to 0.6 in the five where those were compared, while another choice of orbitals often changes a share by 10 to 60% of itself."}, "notes": ["Our DFT code projects the states on free atoms' orbitals, made orthogonal by Löwdin's method, and our own script averages over energy, so counts and shares are approximate.", "A shell's centre is the mean energy of the middle 80% of its filled states, over all its element's atoms, and its marks are the means around their 10% and 90% points. Its count includes its share of the bonds, so a formally empty shell has one too.", "What a shell has below the lowest energy that is counted, as in the 2s bands of N, O and F, is left out, so its count can be short.", "Energies are from the Fermi level, and states are counted down to −12 eV. A shell may have gaps between its marks, so its centre is a mean and needn't be a level. Weight in a distant band can pull a mark far out, and the centre too.", "The U lowers the filled states of the shell that it acts on and raises the empty ones, so these figures depend on its size.", "In reality the 5f states of Am are much changed by spin–orbit coupling and by correlation, which are left out, so their figures are only a rough guide.", "Densities of states are of both spins, and are converged to about 5%, except beside narrow peaks and in dips. Those at the Fermi level are averaged over about 0.1 eV, so beside a steep edge they take in its tail.", "The rest of the states lies in shells that aren't named, such as most elements' outer s, or in no orbital, as between the atoms. Most metals' empty p shells aren't projected on, so their neighbours' counts and shares take in part of that weight.", "The d shell of Am is wide enough to take in part of the neighbours' states, so its weight in the filled states and at the Fermi level can be too high.", "The remaining notes are on the crystal's structure and ground state.", "Rough estimates, from structures that learned potentials relaxed, put some other structures of this formula higher, and DFT didn't calculate them.", "Nearly all the compounds of Am from which the hull is built are copies of like elements' compounds, so a missing competing phase is likelier than usual.", "A partly filled 5f shell has several states in r²SCAN, and a calculation can end in one that is up to 0.1 eV per atom above the lowest, with another gap and another ranking of the magnetic orders. In our tests against measurement, r²SCAN bound trivalent americium too weakly, by about 0.8 eV for each Am atom, and tetravalent by 0.4. So it can make americium divalent where it really isn't.", "The ground state's moments on americium are the spins alone, without the orbital moments that spin–orbit coupling brings. In trivalent americium, the usual kind, the orbital moment cancels the spin, so americium may really have no moment.", "r²SCAN puts the filled 5f levels of americium too high and the empty ones too low, which can close a gap, and then makes its magnetic order unreliable.", "r²SCAN+U can choose the wrong magnetic order, or give one to a crystal that really has none."], "caution": "Some of these results are doubtful; see the notes after them.", "structure": {"cell": {"a": 3.906, "c": 12.349}, "sites": [["Am", "4e", 0, 0, 0.3552], ["Ti", "2a", 0, 0, 0], ["O", "4c", 0, 0.5, 0], ["O", "4e", 0, 0, 0.1636]], "relaxed_in": "r²SCAN+U (U = 1.4 eV on Ti)", "starting_structure": "a guess, made by putting other elements into another crystal's structure, with its cell estimated from like compounds, by learned potentials and a fit to DFT's volumes"}, "values": {"filled_shells": {"Am 6d": {"electrons_per_atom": 1.0, "centre_eV": -5.28, "lower_mark_eV": -7.1, "upper_mark_eV": -1.6}, "Am 5f": {"electrons_per_atom": 6.7, "centre_eV": -0.49, "lower_mark_eV": -1.2, "upper_mark_eV": -0.2}, "Ti 3d": {"electrons_per_atom": 2.0, "centre_eV": -5.45, "lower_mark_eV": -7.5, "upper_mark_eV": -0.6}, "O 2p": {"electrons_per_atom": 4.8, "centre_eV": -5.4, "lower_mark_eV": -7.2, "upper_mark_eV": -4.1}}, "states_at_the_fermi_level_per_eV_per_atom": 0.23, "mean_states_per_eV_per_atom_in_ranges_from_the_fermi_level": {"−1.5 to 0 eV": 1.33, "−0.3 to 0 eV": 1.36, "0 to 0.3 eV": 0.13, "0 to 1.5 eV": 0.44}, "shares_at_the_fermi_level_percent": {"Am 5f": 86, "O 2p": 7, "Ti 3d": 4, "Am 6d": 2, "the rest": 1}, "states_at_the_fermi_level_per_eV_per_atom_of_its_element": {"Am 6d": 0.013, "Am 5f": 0.69, "Ti 3d": 0.072, "O 2p": 0.028}}, "ground_state": {"method": "r²SCAN+U", "program": "our DFT code", "energy_above_hull_meV_per_atom": 3, "magnetic_order": "ferromagnetic", "kind_of_order_is_decided_in_this_method": false}, "notes_on_the_results": {"notes": ["Averaged over about 0.1 eV, the curve that gives the ranges' means has 0.548 at its own Fermi level, so the figures at the Fermi level depend much on how the states are smeared and sampled.", "Within 1.5 eV of the Fermi level the density of states, per eV and atom and averaged over about 0.1 eV, is highest (3.34) at −0.40 eV. It stays above half of that from −0.78 to −0.23 eV. Unaveraged, it is under 0.002, as in a gap or a very light band, from about −3.60 to −1.35 eV.", "The remaining notes are on the crystal's structure and ground state.", "The magnetic order is undecided, since the lowest states are too close to rank with confidence.", "The electrons with a U may settle in several states, and this is the lowest that a search found in this cell.", "The crystal comes out as a metal with its U, which suits insulators: a U favours moments, and an order of charges or orbitals that would open a gap can be missed.", "Spin–orbit coupling takes the ground state's density of states at the Fermi level from 0.23 to 0.00 per eV per atom."]}, "run_times": {"this_property": ["Our DFT code, r²SCAN+U single point with density of states (7 atoms, 10×10×10 k-mesh, 18×18×18 k-mesh for the density of states, spin-polarised): 67 s on 16 vCPUs (Intel Xeon)."]}}